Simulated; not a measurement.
{"formula": "C32H24N2O2", "space_group": "P-1", "property": "orbital make-up of the electronic states", "method": {"name": "r²SCAN+rVV10, with Löwdin's projections of the states", "program": "our DFT code", "known_error": "In our tests on 61 crystals, our DFT code and VASP agreed within 0.05 eV on a centre and 1 point on a share nine times in ten, but another choice of orbitals often changes a share by 10 to 60% of itself, and typically moves a centre by 0.1 eV, or by 0.3 for an early metal's d and 0.7 for a metal's p."}, "notes": ["Our DFT code projects the states on free atoms' orbitals, made orthogonal by Löwdin's method, and our own script averages over energy, so counts and shares are approximate.", "A shell's centre is the mean energy of the middle 80% of its filled states, over all its element's atoms, and its marks are the means around their 10% and 90% points. Its count includes its share of the bonds, so a formally empty shell has one too.", "Energies are from the valence-band top, and states are counted down to −12 eV. A shell may have gaps between its marks, so its centre is a mean and needn't be a level. Weight in a distant band can pull a mark far out, and the centre too.", "The shares of the highest filled and the lowest empty state are means over any states that are degenerate with them. Those within 0.3 eV can differ, since a flatter band nearby can outweigh that state.", "The rest of the states lies in shells that aren't named, such as most elements' outer s, or in no orbital, as between the atoms.", "The remaining notes are on the crystal's structure and ground state.", "In a crystal of molecules, the gap in r²SCAN+rVV10 was typically 35 to 45% narrower than by G₀W₀ in our tests."], "caution": "Some of these results are doubtful; see the notes after them.", "structure": {"cell": {"a": 8.543, "b": 8.901, "c": 8.975, "alpha": 61.38, "beta": 66.47, "gamma": 69.39}, "sites": [["C", "2i", 0.0018, 0.2244, 0.2605], ["C", "2i", 0.048, 0.3614, 0.2548], ["C", "2i", 0.084, 0.1667, 0.1213], ["C", "2i", 0.1554, 0.6521, 0.4689], ["C", "2i", 0.1773, 0.4475, 0.1039], ["C", "2i", 0.2004, 0.1662, 0.748], ["C", "2i", 0.2155, 0.2391, 0.9775], ["C", "2i", 0.2628, 0.3831, 0.9669], ["C", "2i", 0.2786, 0.1006, 0.6171], ["C", "2i", 0.2998, 0.172, 0.8362], ["C", "2i", 0.3255, 0.6719, 0.9553], ["C", "2i", 0.3867, 0.475, 0.8201], ["C", "2i", 0.4189, 0.6183, 0.8141], ["C", "2i", 0.443, 0.9584, 0.3411], ["C", "2i", 0.4586, 0.0354, 0.5695], ["C", "2i", 0.4798, 0.11, 0.7875], ["H", "2i", 0.0424, 0.0609, 0.1282], ["H", "2i", 0.1009, 0.8372, 0.6301], ["H", "2i", 0.0614, 0.2199, 0.7795], ["H", "2i", 0.1094, 0.7925, 0.4013], ["H", "2i", 0.188, 0.588, 0.3801], ["H", "2i", 0.1967, 0.103, 0.5496], ["H", "2i", 0.2685, 0.6337, 0.5089], ["H", "2i", 0.304, 0.0096, 0.3686], ["H", "2i", 0.3481, 0.7866, 0.9517], ["H", "2i", 0.4553, 0.4317, 0.7124], ["H", "2i", 0.4395, 0.8884, 0.1458], ["H", "2i", 0.5151, 0.6886, 0.7035], ["O", "2i", 0.0214, 0.5751, 0.6183], ["N", "2i", 0.2095, 0.5902, 0.0958]], "relaxed_in": "r²SCAN+rVV10", "starting_structure": "a measured one from the Crystallography Open Database"}, "values": {"filled_shells": {"C 2p": {"electrons_per_atom": 2.8, "centre_eV": -5.32, "lower_mark_eV": -9.9, "upper_mark_eV": -1.5}, "H 1s": {"electrons_per_atom": 0.7, "centre_eV": -6.17, "lower_mark_eV": -10.2, "upper_mark_eV": -3.4}, "O 2p": {"electrons_per_atom": 4.1, "centre_eV": -4.93, "lower_mark_eV": -8.5, "upper_mark_eV": -1.5}, "N 2p": {"electrons_per_atom": 3.6, "centre_eV": -3.83, "lower_mark_eV": -9.7, "upper_mark_eV": -1.1}}, "shares_within_0.3_eV_of_the_valence_band_top_percent": {"C 2p": 79, "O 2p": 13, "N 2p": 4, "H 1s": 2, "the rest": 1}, "shares_within_0.3_eV_of_the_conduction_band_bottom_percent": {"C 2p": 79, "N 2p": 14, "O 2p": 2, "H 1s": 1, "the rest": 4}, "shares_of_the_highest_filled_state_percent": {"C 2p": 77, "O 2p": 13, "N 2p": 7, "H 1s": 2, "the rest": 1}, "shares_of_the_lowest_empty_state_percent": {"C 2p": 81, "N 2p": 11, "O 2p": 3, "H 1s": 1, "the rest": 4}}, "ground_state": {"method": "r²SCAN+rVV10", "program": "our DFT code", "energy_above_hull_meV_per_atom": 197, "magnetic_order": "none"}, "notes_on_the_results": {"notes": ["What a shell has below the lowest energy that is counted, as in the 2s bands of N, O and F, is left out, so its count can be short. That limit may run through a band here, so the marks and centres of H 1s may depend on it."]}, "run_times": {"this_property": ["Our DFT code, r²SCAN+rVV10 single point with density of states (60 atoms, 4×4×4 k-mesh, 8×8×8 k-mesh for the density of states): 6.5 min on 16 vCPUs (Intel Xeon)."]}}